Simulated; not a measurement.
{"formula": "MgS", "space_group": "R3m", "property": "relaxed structure and formation energy", "method": {"name": "r²SCAN", "program": "dft", "known_error": "On compounds other than oxides and halides in our tests, it missed measured formation enthalpies by 0.06 eV per atom and volumes by 1.6% on average. Its competing phases and elements may have used any of our builds. Put on one zero, their energies agreed within 0.13 meV per atom in nine of ten, but about one magnetic run in fifty ended in another state."}, "notes": ["A learned potential took the relaxation's first steps, and DFT finished it. No distortion of lower symmetry was looked for, except any that an order of spins or orbitals brings, so the crystal may be unstable against one.", "The hull is built from a list of measured and predicted phases of these elements, in the same method. Most of those were relaxed by a learned potential and then loosely by DFT, which in a few left the potential's cell as it was.", "A label such as Mg1 counts that element's sites, in the structure's order.", "The formation energy is relative to hcp Mg and orthorhombic S₈.", "The gap in r²SCAN is typically 20 to 30% too narrow, by our tests."], "values": {"formation_energy_eV_per_atom": -1.651, "energy_above_hull_meV_per_atom": 26, "cohesive_energy_eV_per_atom": 3.98, "band_gap_eV": 4.15, "gap_is_direct": true, "least_direct_gap_eV": 4.15, "density_g_per_cm3": 2.06, "volume_Å3_per_atom": 22.69, "magnetic_order": "none", "dimensions_of_bonding": 3, "is_polar": true, "nearest_neighbours_Å": {"Mg–S": 2.45}, "neighbours": {"Mg1": "4 S at 2.45 Å [MgS₄ tetrahedron]", "Mg2": "4 S (3 at 2.45 and 1 at 2.46 Å) [MgS₄ tetrahedron]", "Mg3": "4 S at 2.45 Å [MgS₄ tetrahedron]", "S1": "4 Mg at 2.45 Å", "S2": "4 Mg (3 at 2.45 and 1 at 2.46 Å)", "S3": "4 Mg at 2.45 Å"}, "shortest_distances_of_other_pairs_Å": {"Mg–Mg": 3.98}, "lowest_mixture_of_other_formulas": [{"formula": "MgS2", "space_group": "Pa-3", "share_of_atoms": 0.75, "formation_energy_eV_per_atom": -1.113, "structure_is_by_analogy": true}, {"formula": "Mg", "share_of_atoms": 0.25}], "energy_above_that_mixture_meV_per_atom": -816}, "measured": ["Measured on MgS (Fm-3m): cohesive energy 739 kJ/mol (heats of formation).", "Measured on MgS (Fm-3m): cohesive energy 4 eV per atom (from formation heats).", "Measured on MgS (Fm-3m): density 2.68 g/cm³ (pycnometry).", "Measured on MgS (cubic, Fm-3m): density 2.68 g/cm³ (theoretical density).", "Measured on MgS (Fm-3m): density 2.66 g/cm³ (calculated from X-ray cell).", "Measured on MgS (niningerite, Fm-3m): formation enthalpy -348 kJ/mol (298.15 K).", "Measured on MgS (Fm-3m): formation enthalpy -346 kJ/mol, or -1.793 eV/atom (298.15 K).", "Measured on MgS (niningerite, Fm-3m): formation enthalpy -345.7 kJ/mol (298.15 K).", "Measured on MgS (Fm-3m): volume 17.61 Å³/atom (diffraction)."], "structure": {"cell": {"a": 4.019, "c": 29.198}, "sites": [["Mg", "3a", 0, 0, 0], ["Mg", "3a", 0, 0, 0.2217], ["Mg", "3a", 0, 0, 0.4442], ["S", "3a", 0, 0, 0.084], ["S", "3a", 0, 0, 0.306], ["S", "3a", 0, 0, 0.5282]], "relaxed_in": "r²SCAN", "before_relaxation": {"source": "a calculated one from the Alexandria database", "space_group": "R3m", "cell": {"a": 4.046, "c": 29.319}, "sites": [["Mg", "3a", 0, 0, 0], ["Mg", "3a", 0, 0, 0.2217], ["Mg", "3a", 0, 0, 0.4442], ["S", "3a", 0, 0, 0.0842], ["S", "3a", 0, 0, 0.3061], ["S", "3a", 0, 0, 0.5284]]}}, "notes_on_the_results": {"notes": ["Through its 4 S, each Mg shares corners with 12 Mg (Mg–S–Mg 109 to 110°).", "The crystal lies 26 meV per atom above another structure of this formula, a measured one (COD 9008672) in space group Fm-3m. That structure has a formation energy of −1.677 eV per atom and 17.7 Å³ per atom, and is listed with 2 atoms in its primitive cell. On its own mesh of k-points, that structure's gap is 3.5 eV in r²SCAN.", "No moments survive from a start with parallel spins.", "The band gap is direct, at Γ."]}, "run_times": {"relaxation_and_ground_state": ["The learned potential PET-MAD, first guess at the structure, which DFT may not use (6 atoms): 13 s on 4 vCPUs (AMD EPYC).", "r²SCAN single point, 2 runs (6 atoms): 6 s (100 k-points, spin-polarised) and 6 s (392 k-points) on 4 vCPUs (AMD EPYC).", "r²SCAN relaxation (6 atoms, 100 k-points, 4 steps): 7 s on 4 vCPUs (AMD EPYC).", "r²SCAN single point with band energies, 2 runs (6 atoms, 100 k-points): 5 s (bands at 3 k-points) and 11 s (bands at 59 k-points) on 4 vCPUs (AMD EPYC).", "Together these used 3.2 vCPU-minutes."]}}